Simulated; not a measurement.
{"material": "amorphous SiO₂/largely crystalline HfO₂ with an oxide layer of 50% Dy and 50% Li", "family": "dipole layers between amorphous silica and largely crystalline hafnia", "design": {"dopant": "Li", "codopant": "Dy", "share": 50}, "added_cations_1e14_per_cm2": {"Dy": 3.63, "Li": 3.63}, "method": "Learned potentials made this structure. NEP89 quenched the two films, and PET-MAD relaxed them, and then, with every mass set to 25 u, melted the middle of the stack at 5000 K, held it at 3200 K for 4.5 ps, cooled it to 1400 K in 9 ps and then to 100 K, and relaxed it. r²SCAN in our DFT code at 500 eV (PAW, Γ point, dipole correction) then relaxed it for up to 12 steps, towards 0.12 eV/Å. Atoms tagged 0 stayed where the potentials put them, and those tagged 2 moved as one body. The undoped stacks' and crystalline oxides' values were calculated beforehand in our DFT code, with the same PAW files. A threshold shift is the vacuum step of a blank, which is the same stack with a layer of HfO₂, less this stack's. The learned potential is poor for open 4f shells, so it melted Y in place of Dy, and only the DFT relaxation tells the two apart. There Dy is trivalent, with its 4f electrons held in the core, so their levels are left out of the gap.", "check_against_measurements": "This method missed its check: for six elements, differences between mean shifts were 0.32 V off, where 0.25 was allowed and predicting no change gives 0.44. That supports a large change's direction, and not its size. The other quantities are unchecked. Measured with Dy alone, in other stacks: about −0.25 V from a 1 nm cap, of which an unknown share reached the interface (Van Elshocht et al., Journal of Vacuum Science and Technology B 27, 209, 2009). No measured shift was compared for Li.", "limits": "There is no silicon channel, gate metal or fixed charge, and the layer was put at the interface by hand. The potentials have no explicit long-range electrostatics. PET-MAD's energies favour large dipoles more than r²SCAN's do, so it probably exaggerates differences between layers. The slab's free faces can set its gap. The melt's height is fixed by an assumed volume for each oxide, which the added thickness mostly repeats.", "note": "This is one small glass. Its step scatters from glass to glass by 0.6 to 1.2 V, depending on the layer, so only the mean of many is a prediction. A state's shares are as our DFT code divides it among the atoms, and another division would give other shares.", "caution": "Some of these results are doubtful; see the notes after them.", "zero_of_the_shifts": "The blank only adds HfO₂ to HfO₂, which should shift nothing, yet its vacuum step lies 0.26 ± 0.05 V from that of the stack with no layer, for an unknown cause. So the zero of these shifts is unsure by about that much, and those from the blank were mostly more negative than the measured ones.", "threshold_shift_of_all_cells_V": {"mean": -0.614, "standard_error": 0.071, "cells": 128, "mean_from_the_stack_with_no_layer": -0.349}, "r2SCAN": {"vacuum_step_hafnia_less_silica_eV": -0.545, "slab_gap_eV": 4.398, "highest_filled_state_shares": {"O": 0.95, "Si": 0.0, "Hf": 0.03, "Li": 0.01, "Dy": 0.01}, "lowest_empty_state_shares": {"O": 0.65, "Si": 0.23, "Hf": 0.08, "Li": 0.02, "Dy": 0.02}, "threshold_shift_V": -1.399, "largest_force_left_eV_per_angstrom": 0.088, "dopants": {"Dy": {"effective_coordination_number": 5.48, "oxygen_bond_angstrom": 2.288, "share_of_its_oxygens_on_Si": 0.38, "share_of_its_oxygens_on_Hf": 0.71}, "Li": {"effective_coordination_number": 3.44, "oxygen_bond_angstrom": 1.959, "share_of_its_oxygens_on_Si": 0.33, "share_of_its_oxygens_on_Hf": 0.8}}, "Si_O_Si_bridges": 42, "oxygens_on_one_Si": 11, "O_O_bonds": 0}, "structure_from_the_learned_potentials": {"cell_angstrom": [10.5, 10.5, 29.0], "elements": "O O O O O Si Si O Si Si Si Si O O O O O O Si O O O Si O Si Si O Si Si O O O O O O Si O O O O Si O O O O Si Si Si O O O Si Si Si O O O O O O O Si O O O Si O O Si Si O O Hf Hf O Hf Hf O Hf O O O O O Hf O O O O Hf O O Hf Hf Hf Hf Hf O Hf O O Hf Hf O O O O O O O O Hf O O Hf O Hf O O O O O Hf O O Hf O O O O O Hf O O O O Hf O Hf O O O Hf O Li Dy O O O O Li Dy O Dy O O O Li Dy Li", "tags": "1110001010101101001111000100110001011100111010110101001111011100011100002121211222111211111221211111222121112222222222212111111221222111211212221111111111111111", "positions_angstrom": [[7.772, 0.533, 10.375], [1.153, 7.887, 10.16], [0.045, 7.901, 12.599], [3.056, 2.138, 5.596], [9.836, 2.84, 7.889], [6.588, 8.017, 8.845], [0.831, 9.036, 16.301], [6.633, 6.939, 7.641], [2.773, 8.231, 9.63], [5.746, 5.693, 7.153], [5.943, 3.122, 11.551], [9.728, 3.36, 6.334], [9.594, 9.288, 10.572], [2.504, 2.027, 11.822], [7.892, 8.933, 8.691], [5.461, 8.18, 12.882], [4.562, 0.267, 6.763], [6.863, 2.815, 7.829], [8.171, 5.221, 11.865], [10.457, 1.646, 12.549], [4.711, 3.224, 12.601], [6.261, 7.69, 10.41], [1.737, 2.535, 6.43], [1.404, 1.349, 7.506], [3.181, 6.99, 7.009], [0.449, 6.149, 10.368], [0.522, 5.616, 8.838], [4.098, 9.515, 7.63], [0.376, 8.895, 11.426], [7.796, 10.176, 13.016], [2.936, 9.624, 8.781], [5.341, 8.984, 8.519], [10.031, 4.957, 6.459], [1.375, 10.145, 11.568], [1.696, 6.51, 6.608], [1.083, 1.292, 11.506], [3.685, 8.325, 10.941], [1.912, 1.715, 16.843], [3.284, 7.019, 8.643], [5.412, 4.876, 8.515], [5.239, 8.611, 11.346], [0.613, 1.648, 9.979], [6.999, 4.309, 11.139], [1.871, 3.975, 7.198], [7.125, 6.186, 12.747], [6.883, 3.196, 6.234], [2.715, 5.871, 12.673], [3.141, 2.934, 13.018], [3.531, 8.483, 6.507], [2.447, 4.381, 13.206], [0.426, 2.668, 5.474], [5.579, 6.58, 13.234], [5.512, 3.273, 8.629], [0.095, 1.511, 8.461], [9.384, 5.944, 10.869], [8.96, 4.347, 12.908], [1.687, 5.783, 11.33], [2.298, 6.945, 13.79], [6.562, 4.777, 6.104], [5.588, 10.186, 11.359], [10.191, 9.214, 15.185], [8.685, 10.054, 9.501], [9.449, 0.382, 8.363], [4.343, 6.039, 6.429], [8.344, 2.953, 5.626], [7.018, 0.341, 11.807], [5.366, 2.693, 10.113], [4.331, 5.955, 12.336], [0.892, 5.282, 7.299], [4.426, 1.811, 6.387], [4.299, 2.592, 7.81], [5.72, 2.302, 5.539], [7.513, 1.774, 23.096], [0.516, 3.156, 19.314], [2.26, 0.63, 23.516], [0.557, 8.232, 19.441], [4.012, 1.78, 23.096], [9.54, 7.046, 18.886], [8.297, 2.387, 16.609], [2.257, 5.884, 23.524], [0.51, 3.033, 21.517], [9.26, 8.323, 23.465], [5.722, 6.782, 19.728], [0.916, 7.4, 16.427], [3.842, 3.002, 19.361], [5.765, 0.63, 23.519], [7.27, 6.758, 17.671], [4.108, 4.226, 17.871], [2.167, 7.047, 19.279], [7.685, 3.002, 19.435], [7.61, 4.203, 17.842], [0.508, 5.559, 21.709], [4.008, 7.034, 23.093], [2.497, 0.338, 18.153], [9.261, 9.691, 21.987], [0.22, 6.989, 14.499], [7.634, 8.069, 19.238], [5.8, 3.955, 19.822], [1.24, 3.34, 15.773], [3.956, 9.327, 17.86], [9.258, 5.882, 23.526], [0.509, 1.776, 23.096], [5.762, 9.695, 21.991], [6.918, 1.628, 18.114], [5.76, 5.886, 23.523], [2.247, 4.258, 19.889], [5.73, 9.498, 15.958], [2.281, 9.543, 19.87], [7.513, 0.308, 21.698], [5.76, 3.072, 23.471], [9.261, 3.068, 23.479], [2.259, 9.697, 21.987], [2.257, 8.325, 23.459], [0.509, 8.285, 21.506], [7.511, 7.031, 23.096], [0.509, 0.312, 21.701], [9.26, 4.441, 22.004], [7.52, 3.031, 21.517], [5.756, 8.326, 23.465], [5.867, 9.4, 19.67], [4.011, 8.286, 21.507], [5.397, 6.482, 14.804], [5.76, 5.484, 18.203], [4.303, 6.802, 17.593], [7.787, 3.654, 15.262], [5.865, 10.372, 17.824], [8.809, 6.899, 15.168], [7.515, 8.28, 21.509], [4.009, 5.558, 21.71], [4.332, 1.256, 18.434], [4.014, 0.312, 21.703], [5.76, 4.446, 22.001], [2.262, 3.071, 23.471], [2.022, 1.778, 19.486], [9.304, 4.18, 19.942], [0.667, 4.224, 17.6], [0.508, 7.033, 23.093], [0.395, 5.111, 15.122], [3.981, 7.949, 19.356], [9.259, 0.625, 23.517], [9.274, 9.384, 19.932], [7.512, 5.558, 21.709], [2.257, 4.444, 22.0], [4.012, 3.034, 21.514], [9.251, 0.037, 18.458], [9.24, 5.79, 17.109], [6.844, 1.934, 12.248], [7.917, 0.877, 15.476], [2.749, 2.359, 14.467], [2.304, 9.58, 15.887], [7.879, 5.311, 14.453], [8.765, 2.252, 13.654], [7.725, 9.44, 17.753], [4.103, 8.045, 15.831], [0.574, 9.645, 17.819], [9.42, 2.026, 18.532], [10.106, 2.377, 15.527], [2.452, 5.441, 18.304], [7.857, 9.246, 15.133], [2.408, 0.778, 15.225]]}, "structure_after_r2SCAN": {"cell_angstrom": [10.5, 10.5, 29.0], "elements": "O O O O O Si Si O Si Si Si Si O O O O O O Si O O O Si O Si Si O Si Si O O O O O O Si O O O O Si O O O O Si Si Si O O O Si Si Si O O O O O O O Si O O O Si O O Si Si O O Hf Hf O Hf Hf O Hf O O O O O Hf O O O O Hf O O Hf Hf Hf Hf Hf O Hf O O Hf Hf O O O O O O O O Hf O O Hf O Hf O O O O O Hf O O Hf O O O O O Hf O O O O Hf O Hf O O O Hf O Li Dy O O O O Li Dy O Dy O O O Li Dy Li", "tags": "1110001010101101001111000100110001011100111010110101001111011100011100002121211222111211111221211111222121112222222222212111111221222111211212221111111111111111", "positions_angstrom": [[7.872, 0.459, 10.418], [1.252, 7.828, 10.192], [0.201, 7.901, 12.628], [3.056, 2.138, 5.596], [9.836, 2.84, 7.889], [6.588, 8.017, 8.845], [1.538, 8.907, 16.269], [6.633, 6.939, 7.641], [2.841, 8.236, 9.653], [5.746, 5.693, 7.153], [6.186, 3.045, 11.514], [9.728, 3.36, 6.334], [9.691, 9.191, 10.514], [2.737, 1.918, 11.669], [7.892, 8.933, 8.691], [5.536, 8.039, 12.917], [4.562, 0.267, 6.763], [6.863, 2.815, 7.829], [8.386, 5.153, 11.864], [10.736, 1.628, 12.562], [4.954, 3.136, 12.55], [6.306, 7.681, 10.409], [1.737, 2.535, 6.43], [1.404, 1.349, 7.506], [3.181, 6.99, 7.009], [0.61, 6.116, 10.362], [0.522, 5.616, 8.838], [4.098, 9.515, 7.63], [0.464, 8.862, 11.417], [8.078, 10.125, 13.04], [2.936, 9.624, 8.781], [5.341, 8.984, 8.519], [10.031, 4.957, 6.459], [1.485, 10.101, 11.447], [1.696, 6.51, 6.608], [1.26, 1.251, 11.437], [3.783, 8.34, 10.941], [2.513, 1.592, 16.814], [3.284, 7.019, 8.643], [5.412, 4.876, 8.515], [5.329, 8.571, 11.411], [0.653, 1.651, 9.964], [7.242, 4.222, 11.103], [1.871, 3.975, 7.198], [7.349, 6.168, 12.657], [6.883, 3.196, 6.234], [2.976, 5.713, 12.462], [3.386, 2.81, 12.873], [3.531, 8.483, 6.507], [2.663, 4.242, 13.024], [0.426, 2.668, 5.474], [5.785, 6.425, 13.145], [5.512, 3.273, 8.629], [0.095, 1.511, 8.461], [9.582, 5.91, 10.92], [9.15, 4.275, 12.918], [1.935, 5.655, 11.141], [2.556, 6.827, 13.51], [6.562, 4.777, 6.104], [5.742, 10.129, 11.52], [10.855, 9.13, 15.199], [8.75, 9.998, 9.502], [9.449, 0.382, 8.363], [4.343, 6.039, 6.429], [8.344, 2.953, 5.626], [7.207, 0.268, 11.888], [5.519, 2.654, 10.1], [4.599, 5.797, 12.155], [0.892, 5.282, 7.299], [4.426, 1.811, 6.387], [4.299, 2.592, 7.81], [5.72, 2.302, 5.539], [8.334, 1.61, 23.077], [1.313, 3.007, 19.277], [3.081, 0.466, 23.496], [1.349, 8.085, 19.422], [4.833, 1.617, 23.077], [10.321, 6.918, 18.862], [8.924, 2.272, 16.628], [3.078, 5.72, 23.504], [1.33, 2.87, 21.498], [10.081, 8.16, 23.446], [6.513, 6.656, 19.746], [1.56, 7.271, 16.36], [4.653, 2.863, 19.337], [6.585, 0.466, 23.5], [8.042, 6.632, 17.674], [4.918, 4.103, 17.875], [2.958, 6.907, 19.234], [8.5, 2.863, 19.451], [8.399, 4.078, 17.869], [1.328, 5.395, 21.69], [4.828, 6.87, 23.074], [3.237, 0.226, 18.12], [10.081, 9.528, 21.968], [0.704, 6.914, 14.479], [8.433, 7.95, 19.212], [6.603, 3.81, 19.821], [1.76, 3.214, 15.735], [4.7, 9.21, 17.835], [10.078, 5.718, 23.507], [1.33, 1.613, 23.077], [6.582, 9.531, 21.972], [7.672, 1.472, 18.202], [6.58, 5.722, 23.504], [3.052, 4.1, 19.85], [6.458, 9.287, 15.954], [3.078, 9.4, 19.839], [8.333, 0.145, 21.679], [6.58, 2.908, 23.452], [10.081, 2.905, 23.46], [3.08, 9.534, 21.968], [3.077, 8.161, 23.44], [1.33, 8.121, 21.487], [8.331, 6.867, 23.076], [1.33, 0.148, 21.682], [10.08, 4.277, 21.985], [8.34, 2.868, 21.498], [6.577, 8.162, 23.446], [6.648, 9.279, 19.632], [4.831, 8.122, 21.488], [5.646, 6.202, 14.702], [6.553, 5.361, 18.236], [5.11, 6.693, 17.601], [8.269, 3.534, 15.325], [6.618, 10.242, 17.802], [9.314, 6.824, 15.17], [8.335, 8.117, 21.49], [4.83, 5.394, 21.691], [5.073, 1.156, 18.292], [4.834, 0.148, 21.684], [6.58, 4.282, 21.982], [3.082, 2.908, 23.452], [2.82, 1.626, 19.471], [10.128, 4.028, 19.928], [1.389, 4.108, 17.578], [1.329, 6.869, 23.074], [0.876, 5.023, 15.145], [4.758, 7.827, 19.339], [10.079, 0.461, 23.498], [10.07, 9.248, 19.903], [8.332, 5.394, 21.69], [3.078, 4.281, 21.981], [4.832, 2.87, 21.495], [10.022, -0.099, 18.418], [9.984, 5.65, 17.101], [7.075, 1.88, 12.268], [8.426, 0.782, 15.5], [3.094, 2.229, 14.335], [3.006, 9.434, 15.815], [8.262, 5.242, 14.525], [9.024, 2.179, 13.672], [8.492, 9.314, 17.7], [4.792, 7.944, 15.862], [1.347, 9.498, 17.797], [10.19, 1.89, 18.503], [10.624, 2.285, 15.467], [3.258, 5.282, 18.277], [8.512, 9.133, 15.143], [2.982, 0.665, 15.193]]}, "notes_on_the_results": {"known_limit": "Where our DFT code holds a lanthanide's 4f shell in the core, it uses pslibrary's PAW files with an added f projector. That projector was set by agreement with VASP, so a repeat in VASP isn't wholly independent. "}, "run_times": ["melt and quench of 2 cells with the learned potential PET-MAD, 64 runs (160 atoms): 2,082 to 7,195 s each on 4 vCPUs (AMD EPYC, Intel Xeon).", "r²SCAN relaxation in our DFT code, 128 runs (160 atoms): 103 to 866 s each on 16 vCPUs (AMD EPYC, Intel Xeon).", "HSE06 single point in our DFT code, 4 runs (160 atoms): 633 to 886 s each on 16 vCPUs (AMD EPYC, Intel Xeon)."]}